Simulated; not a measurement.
{"formula": "La2Cu2Ga3", "space_group": "Cmcm", "property": "relaxed structure and formation energy", "method": {"name": "r²SCAN", "program": "dft", "known_error": "On alloys and other crystals with few anions or none in our tests, it missed measured formation enthalpies by 0.05 eV per atom and volumes by 1.5% on average. Its competing phases and elements may have used any of our builds. Put on one zero, their energies agreed within 0.13 meV per atom in nine of ten, but about one magnetic run in fifty ended in another state."}, "notes": ["A learned potential took the relaxation's first steps, and DFT finished it. No distortion of lower symmetry was looked for, except any that an order of spins or orbitals brings, so the crystal may be unstable against one.", "The hull is built from a list of measured and predicted phases of these elements, in the same method. Most of those were relaxed by a learned potential and then loosely by DFT, which in a few left the potential's cell as it was.", "In our tests the cohesive energies of 22 transition metals missed by 0.4 eV per atom on average, and a compound carries its elements' errors in proportion.", "The states at the Fermi level are averaged over about 0.1 eV.", "A label such as La1 counts that element's sites, in the structure's order.", "The formation energy is relative to double hcp La, fcc Cu and α-Ga.", "Our list of phases has no other structure of this formula, so none was compared."], "structure": {"cell": {"a": 4.441, "b": 18.802, "c": 7.032}, "sites": [["La", "4c", 0, 0.0588, 0.25], ["La", "4c", 0, 0.8369, 0.25], ["Cu", "8f", 0, 0.3157, 0.5703], ["Ga", "4c", 0, 0.2244, 0.25], ["Ga", "8f", 0, 0.44, 0.0739]], "relaxed_in": "r²SCAN", "before_relaxation": {"source": "a calculated one from the Alexandria database", "space_group": "Cmcm", "cell": {"a": 4.464, "b": 18.816, "c": 7.077}, "sites": [["La", "4c", 0, 0.0587, 0.25], ["La", "4c", 0, 0.8378, 0.25], ["Cu", "8f", 0, 0.314, 0.5674], ["Ga", "4c", 0, 0.225, 0.25], ["Ga", "8f", 0, 0.4394, 0.0728]]}}, "values": {"formation_energy_eV_per_atom": -0.494, "energy_above_hull_meV_per_atom": 86, "cohesive_energy_eV_per_atom": 3.95, "band_gap_eV": 0.0, "states_at_fermi_level_per_eV_per_atom": 0.78, "unenhanced_sommerfeld_coefficient_mJ_per_K2_per_mol_of_atoms": 1.84, "density_g_per_cm3": 6.95, "volume_Å3_per_atom": 20.97, "magnetic_order": "none", "dimensions_of_bonding": 3, "is_polar": false, "nearest_neighbours_Å": {"Ga–Ga": 2.48, "Cu–Cu": 2.53, "Cu–Ga": 2.55, "La–Ga": 3.07}, "neighbours": {"La1": "9 Ga (1 at 3.11, 4 at 3.18 and 4 at 3.38 Å), 4 Cu at 3.48 Å and 2 La at 4.03 Å", "La2": "6 Ga (2 at 3.07 and 4 at 3.20 Å), 6 Cu (2 at 3.13 and 4 at 3.19 Å) and 2 La at 4.03 Å [2 more Ga at 3.70 Å]", "Cu": "1 Cu at 2.53 Å, 4 Ga (1 at 2.55, 2 at 2.66 and 1 at 2.83 Å) and 5 La (1 at 3.13, 2 at 3.19 and 2 at 3.48 Å) [2 more Cu at 3.47 Å]", "Ga1": "6 Cu (4 at 2.66 and 2 at 2.83 Å) and 3 La (2 at 3.07 and 1 at 3.11 Å)", "Ga2": "2 Ga at 2.48 Å, 1 Cu at 2.55 Å and 6 La (2 at 3.18, 2 at 3.20 and 2 at 3.38 Å)"}, "lowest_mixture_of_other_formulas": [{"formula": "LaGa2", "space_group": "P6/mmm", "share_of_atoms": 0.643, "formation_energy_eV_per_atom": -0.819, "structure_is_from": "the Materials Project"}, {"formula": "LaCu5", "space_group": "P6/mmm", "share_of_atoms": 0.286, "formation_energy_eV_per_atom": -0.137, "structure_is_from": "the Materials Project"}, {"formula": "LaCu2", "space_group": "P6/mmm", "share_of_atoms": 0.071, "formation_energy_eV_per_atom": -0.195, "structure_is_from": "the Materials Project"}], "energy_above_that_mixture_meV_per_atom": 86}, "notes_on_the_results": {"notes": ["No lower state came from starting with parallel spins. The first, coarse run had moments, which died in the relaxation."]}, "run_times": {"relaxation_and_ground_state": ["The learned potential PET-MAD, first guess at the structure, which DFT may not use (14 atoms): 13 s on 4 vCPUs (AMD EPYC).", "r²SCAN single point, 2 runs (14 atoms): 34 s (135 k-points, light settings) and 45 s (36 k-points, spin-polarised) on 4 vCPUs (Intel Xeon).", "r²SCAN single point, 3 runs (14 atoms): from 8 s to 26 s (both of those: 135 k-points, spin-polarised, light settings) on 16 vCPUs, summing to 43 s.", "r²SCAN relaxation, 2 runs (14 atoms, 162 k-points, spin-polarised, 6 steps): 63 s to 1.8 min each on 16 vCPUs (Intel Xeon).", "r²SCAN single point with band energies (14 atoms, 162 k-points, bands at 166 k-points): 28 s on 16 vCPUs (Intel Xeon).", "Together these used 70 vCPU-minutes."]}}